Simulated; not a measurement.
{"formula": "Sr5Au2Ge2", "space_group": "Cmce", "property": "plasma frequency and Fermi velocity", "method": {"name": "r²SCAN", "program": "The DFT code and BoltzTraP2 26.3.1", "known_error": "In our tests on 28 metals, its plasma frequencies missed the measured ones by 13% in the median and were mostly too high, most of all in the magnets Fe and FeSn, at 1.7 and 2.6 times the measured."}, "notes": ["BoltzTraP2 interpolated the bands from 3221 irreducible k-points. The sums over the Fermi surface are at 300 K, without spin–orbit coupling. The plasma frequency is Drude's, unscreened. All electrons are taken to have one mean free path λ, which isn't calculated. Correlations that make electrons heavier are left out."], "values": {"plasma_frequency_eV": 1.61, "rms_fermi_velocity_1e5_m_per_s": 2.26, "resistivity_times_mean_free_path_1e-16_ohm_m2": 46.3, "lowest_plasma_frequency_eV": 1.53, "highest_plasma_frequency_eV": 1.72, "resistivity_times_mean_free_path_along_best_axis_1e-16_ohm_m2": 42.2, "resistivity_times_mean_free_path_along_worst_axis_1e-16_ohm_m2": 50.9}, "structure": {"cell": {"a": 16.502, "b": 8.198, "c": 8.282}, "sites": [["Sr", "4a", 0, 0, 0], ["Sr", "16g", 0.1373, 0.1729, 0.3289], ["Au", "8d", 0.2049, 0, 0], ["Ge", "8f", 0, 0.1135, 0.6128]], "relaxed_in": "r²SCAN", "starting_structure": "a calculated one from the Alexandria database"}, "ground_state": {"method": "r²SCAN", "program": "dft", "energy_above_hull_meV_per_atom": 59, "magnetic_order": "none"}, "notes_on_the_results": {"notes": ["The plasma frequency is 1.72 eV along a, 1.58 along c and 1.53 along b, with a root mean square of 1.61. On their own k-mesh, these sums have 0.60 states per eV and atom at the Fermi level.", "The resistivity times λ is 42.2 × 10⁻¹⁶ Ω m² along a, 46.6 along c and 50.9 along b, with a harmonic mean of 46.3."]}, "run_times": {"this_property": ["r²SCAN single point with band energies, 15 runs (18 atoms, 90 k-points): from 18 s (bands at 36 k-points) to 1.8 min (bands at 805 k-points) on 16 vCPUs, summing to 16 min.", "BoltzTraP2, band interpolation and Boltzmann transport, 5 runs (18 atoms, 8 bands): from 2 s (36 irreducible k-points) to 8 s (1,224 irreducible k-points) on 4 vCPUs (Intel Xeon), summing to 18 s.", "BoltzTraP2, band interpolation and Boltzmann transport (18 atoms, 8 bands, 3,221 irreducible k-points): 49 s on 32 vCPUs (AMD EPYC).", "Together these used 4.7 vCPU-hours."]}}